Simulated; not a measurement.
{"formula": "BaUO2(PO4)F", "space_group": "P2_1/c", "property": "phonon spectrum", "method": {"name": "harmonic phonons by finite displacements in r²SCAN", "program": "The DFT code for the forces and phonopy 4.13 for the interpolation, with our own scripts for the force constants and sums", "known_error": "In our tests of r²SCAN on insulators without moments, the highest optical frequency at Γ, without any longitudinal shift, was typically 1.3% from the measured one (91 crystals) and the entropy at 298 K 1.2% (62), with nine in ten within about 6 and 4%, but one soft polar mode was 30% too low."}, "notes": ["The force constants are from frozen waves at 8 distinct wavevectors, on a superlattice that is at least 13 Å across.", "The LO–TO splitting is from Born charges and ε∞ found by perturbation theory with r²SCAN.", "The sums over the modes are given whether or not the crystal survives to each temperature, and leave out anharmonicity and thermal expansion.", "An instability between the calculated wavevectors could be missed, as could a weak one to a uniform strain.", "The Debye temperature is that of a Debye spectrum with the same mean frequency, and can lie far from the usual one, which rests on the sound waves.", "The dispersion's lines are in the reciprocal axes of the conventional cell, and run from Γ up to the wave that doubles the primitive cell. A point with * is interpolated, which is least sure for the lowest branches, and can make a real mode imaginary. At ζ = 0 the longitudinal modes have their shift for that direction. Only the lowest and the highest modes are listed, and … stands for the rest.", "Wavevectors q are in the reciprocal axes of the conventional cell.", "The vibrations are calculated without spin–orbit coupling, which can shift them with such heavy atoms.", "The remaining notes are on the crystal's structure and ground state.", "Where empty 5f levels set the gap, that in r²SCAN can be far narrower than a hybrid functional's, and we haven't tested it against measurement.", "With spin–orbit coupling a gap in r²SCAN is usually too narrow, so it needn't be nearer the real one than the gap without."], "caution": "The crystal's structure or ground state is in some doubt; see the notes after the results.", "values": {"has_imaginary_modes": false, "highest_frequency_cm-1": 1143, "optical_frequencies_at_gamma_cm-1": [31, 40, 49, 56, 58, 65, 66, 67, 75, 78, 80, 81, 82, 86, 89, 96, 100, 104, 110, 116, 118, 120, 124, 128, 135, 135, 138, 145, 148, 151, 155, 159, 165, 166, 167, 173, 177, 180, 182, 190, 193, 203, 203, 211, 213, 214, 220, 222, 227, 227, 235, 238, 245, 248, 248, 258, 261, 268, 275, 276, 276, 278, 280, 281, 284, 286, 290, 293, 293, 313, 314, 344, 346, 406, 407, 413, 415, 431, 434, 434, 456, 530, 531, 533, 533, 564, 567, 574, 581, 592, 596, 604, 608, 811, 812, 834, 838, 887, 891, 898, 933, 951, 952, 953, 956, 965, 965, 967, 968, 974, 974, 1033, 1038, 1095, 1102, 1114, 1142], "frequencies_at_zone_boundary_cm-1": {"q = (1/2, 0, 1/2)": [23, 23, 51, 51, 59, 59, 67, 67, 71, 71, 76, 76, 80, 80, 90, 90, 92, 92, 94, 94, 106, 106, 116, 116, 118, 118, 126, 126, 134, 134, 144, 144, 150, 150, 161, 161, 163, 163, 165, 165, 184, 184, 188, 188, 201, 201, 211, 211, 224, 224, 231, 231, 238, 238, 245, 245, 248, 248, 255, 255, 273, 273, 275, 275, 282, 282, 287, 287, 307, 307, 314, 314, 328, 328, 363, 363, 405, 405, 408, 408, 424, 424, 451, 451, 534, 534, 539, 539, 563, 563, 580, 580, 593, 593, 606, 606, 810, 810, 826, 826, 888, 888, 921, 921, 951, 951, 955, 955, 961, 961, 981, 981, 1024, 1024, 1047, 1047, 1096, 1096, 1128, 1128], "q = (1/2, 0, 0)": [26, 39, 44, 48, 50, 57, 59, 66, 66, 73, 75, 80, 84, 84, 86, 91, 93, 93, 94, 95, 97, 105, 118, 118, 123, 123, 124, 127, 128, 137, 142, 144, 144, 155, 158, 161, 163, 165, 165, 166, 183, 185, 187, 188, 201, 202, 205, 215, 224, 229, 231, 232, 234, 239, 240, 249, 251, 252, 253, 255, 272, 273, 276, 276, 281, 284, 289, 290, 294, 314, 314, 315, 325, 333, 359, 370, 405, 405, 408, 410, 422, 424, 441, 461, 535, 535, 536, 542, 561, 567, 574, 582, 590, 597, 604, 610, 810, 811, 817, 837, 887, 891, 898, 934, 952, 952, 953, 953, 961, 963, 978, 983, 1023, 1027, 1037, 1055, 1092, 1105, 1111, 1137], "q = (0, 0, 1/2)": [27, 27, 31, 31, 47, 47, 50, 50, 62, 62, 72, 72, 77, 77, 85, 85, 91, 91, 95, 95, 107, 107, 116, 116, 126, 126, 131, 131, 139, 139, 146, 146, 157, 157, 165, 165, 170, 170, 179, 179, 180, 180, 195, 195, 203, 203, 212, 212, 216, 216, 224, 224, 231, 231, 245, 245, 248, 248, 259, 259, 273, 273, 278, 278, 280, 280, 282, 282, 287, 287, 294, 294, 313, 313, 345, 345, 406, 406, 414, 414, 433, 433, 445, 445, 530, 530, 533, 533, 566, 566, 581, 581, 594, 594, 608, 608, 811, 811, 837, 837, 888, 888, 930, 930, 951, 951, 957, 957, 965, 965, 968, 968, 974, 974, 1035, 1035, 1108, 1108, 1140, 1140], "q = (1/2, 1/2, 0)": [38, 38, 40, 40, 55, 55, 60, 60, 69, 69, 70, 70, 80, 80, 81, 81, 95, 95, 103, 103, 111, 111, 116, 116, 121, 121, 125, 125, 132, 132, 139, 139, 148, 148, 159, 159, 166, 166, 175, 175, 186, 186, 188, 188, 206, 206, 208, 208, 221, 221, 231, 231, 234, 234, 246, 246, 251, 251, 259, 259, 272, 272, 275, 275, 284, 284, 286, 286, 295, 295, 304, 304, 350, 350, 355, 355, 404, 404, 406, 406, 434, 434, 441, 441, 534, 534, 537, 537, 571, 571, 577, 577, 598, 598, 605, 605, 813, 813, 824, 824, 890, 890, 918, 918, 953, 953, 953, 953, 967, 967, 967, 967, 1035, 1035, 1040, 1040, 1095, 1095, 1126, 1126], "q = (1/2, 1/2, 1/2)": [38, 38, 45, 45, 59, 59, 61, 61, 67, 67, 70, 70, 74, 74, 80, 80, 98, 98, 100, 100, 112, 112, 115, 115, 120, 120, 126, 126, 136, 136, 136, 136, 149, 149, 158, 158, 167, 167, 174, 174, 184, 184, 189, 189, 207, 207, 208, 208, 222, 222, 229, 229, 237, 237, 245, 245, 250, 250, 262, 262, 273, 273, 273, 273, 284, 284, 286, 286, 296, 296, 301, 301, 351, 351, 353, 353, 404, 404, 407, 407, 437, 437, 439, 439, 535, 535, 536, 536, 572, 572, 577, 577, 598, 598, 603, 603, 815, 815, 820, 820, 896, 896, 915, 915, 953, 953, 954, 954, 966, 966, 968, 968, 1037, 1037, 1037, 1037, 1097, 1097, 1125, 1125], "q = (0, 1/2, 1/2)": [38, 38, 42, 42, 53, 53, 53, 53, 69, 69, 72, 72, 80, 80, 81, 81, 91, 91, 100, 100, 100, 100, 107, 107, 117, 117, 125, 125, 140, 140, 146, 146, 157, 157, 162, 162, 168, 168, 170, 170, 187, 187, 188, 188, 211, 211, 212, 212, 220, 220, 222, 222, 230, 230, 245, 245, 262, 262, 264, 264, 273, 273, 277, 277, 282, 282, 283, 283, 291, 291, 293, 293, 339, 339, 343, 343, 408, 408, 413, 413, 436, 436, 444, 444, 532, 532, 532, 532, 574, 574, 576, 576, 597, 597, 603, 603, 817, 817, 823, 823, 899, 899, 914, 914, 952, 952, 956, 956, 967, 967, 968, 968, 1017, 1017, 1029, 1029, 1107, 1107, 1125, 1125], "q = (0, 1/2, 0)": [38, 38, 46, 46, 53, 53, 55, 55, 67, 67, 73, 73, 81, 81, 83, 83, 85, 85, 95, 95, 102, 102, 109, 109, 116, 116, 127, 127, 140, 140, 143, 143, 160, 160, 162, 162, 167, 167, 170, 170, 188, 188, 188, 188, 211, 211, 213, 213, 218, 218, 225, 225, 228, 228, 246, 246, 261, 261, 265, 265, 272, 272, 276, 276, 281, 281, 286, 286, 290, 290, 295, 295, 336, 336, 350, 350, 410, 410, 413, 413, 434, 434, 446, 446, 531, 531, 533, 533, 573, 573, 577, 577, 597, 597, 604, 604, 818, 818, 824, 824, 891, 891, 918, 918, 954, 954, 955, 955, 966, 966, 969, 969, 1011, 1011, 1044, 1044, 1098, 1098, 1127, 1127]}, "dispersion_cm-1": {"(ζ, 0, 0)": {"ζ = 0": [0, 0, 0, 31, 40, 49, 56, 58, 65, 67, 67, 75, 78, 80, 81, 86, 89, "…", 1052, 1102, 1105, 1114, 1142], "ζ = 1/4*": [24, 32, 34, 48, 50, 51, 58, 59, 68, 69, 73, 77, 81, 83, 84, "…", 1053, 1097, 1105, 1113, 1139], "ζ = 1/2": [26, 39, 44, 48, 50, 57, 59, 66, 66, 73, 75, 80, 84, 84, 86, "…", 1055, 1092, 1105, 1111, 1137]}, "(0, ζ, 0)": {"ζ = 0": [0, 0, 0, 31, 40, 49, 56, 61, 65, 66, 67, 75, 78, 80, 81, 82, 86, "…", 1048, 1095, 1102, 1114, 1142], "ζ = 1/4*": [20, 27, 38, 39, 49, 54, 57, 59, 61, 62, 71, 73, 74, 79, 80, "…", 1047, 1096, 1100, 1118, 1137], "ζ = 1/2": [38, 38, 46, 46, 53, 53, 55, 55, 67, 67, 73, 73, 81, 81, 83, 83, 85, 85, 95, 95, 102, 102, 109, 109, 116, 116, 127, 127, 140, 140, "…", 969, 969, 1011, 1011, 1044, 1044, 1098, 1098, 1127, 1127]}, "(0, 0, ζ)": {"ζ = 0": [0, 0, 0, 31, 40, 49, 56, 58, 65, 67, 68, 75, 78, 80, 81, 82, 87, "…", 1038, 1102, 1114, 1136, 1142], "ζ = 1/4*": [15, 16, 26, 34, 38, 45, 53, 59, 65, 66, 68, 74, 76, 78, 83, "…", 1037, 1104, 1112, 1137, 1142], "ζ = 1/2": [27, 27, 31, 31, 47, 47, 51, 51, 62, 62, 72, 72, 77, 77, 85, 85, 91, 91, 95, 95, 107, 107, 116, 116, 126, 126, 131, 131, 139, 139, "…", 968, 968, 974, 974, 1035, 1035, 1108, 1108, 1140, 1140]}}, "density_of_states": {"bin_width_cm-1": 100, "percent_of_modes": [16, 21, 22, 4, 7, 8, 2, 0, 5, 9, 4, 2]}, "mean_frequency_cm-1": 390, "mean_frequency_by_element_cm-1": {"Ba": 87, "U": 148, "P": 635, "O": 462, "F": 255}, "debye_temperature_of_the_mean_frequency_K": 748, "widest_gap_cm-1": 196, "branch_groups": [{"branches": 76, "range_cm-1": [0, 370], "kinetic_energy_percent": {"O": 49, "Ba": 16, "F": 15, "U": 15}}, {"branches": 4, "range_cm-1": [404, 415], "kinetic_energy_percent": {"O": 95}}, {"branches": 4, "range_cm-1": [422, 461], "kinetic_energy_percent": {"O": 95}}, {"branches": 4, "range_cm-1": [530, 543], "kinetic_energy_percent": {"O": 73, "P": 27}}, {"branches": 4, "range_cm-1": [561, 582], "kinetic_energy_percent": {"O": 75, "P": 24}}, {"branches": 4, "range_cm-1": [590, 613], "kinetic_energy_percent": {"O": 77, "P": 22}}, {"branches": 4, "range_cm-1": [809, 838], "kinetic_energy_percent": {"O": 97}}, {"branches": 4, "range_cm-1": [885, 934], "kinetic_energy_percent": {"O": 87, "U": 12}}, {"branches": 12, "range_cm-1": [950, 1058], "kinetic_energy_percent": {"O": 72, "P": 27}}, {"branches": 4, "range_cm-1": [1092, 1143], "kinetic_energy_percent": {"O": 58, "P": 42}}], "zero_point_energy_meV_per_atom": 72.5, "vibrational_free_energy_meV_per_atom": {"50 K": 72, "100 K": 69, "200 K": 57, "298 K": 37, "600 K": -60, "1000 K": -242}, "vibrational_entropy_J_per_K_mol_atoms": {"50 K": 2.7, "100 K": 7.7, "200 K": 16.4, "298 K": 23.1, "600 K": 37.5, "1000 K": 49.4}, "isochoric_heat_capacity_J_per_K_mol_atoms": {"50 K": 4.7, "100 K": 9.8, "200 K": 15.3, "298 K": 18.3, "600 K": 22.4, "1000 K": 23.9}, "isochoric_specific_heat_at_298_K_J_per_g_K": 0.352, "mean_on_site_force_constant_N_per_m": {"Ba": 80, "U": 749, "P": 988, "O": 297, "F": 81}, "rms_displacement_along_one_axis_at_298_K_Å": {"Ba": 0.117, "U": 0.078, "P": 0.084, "O": 0.119, "F": 0.114}, "rms_displacement_along_one_axis_at_0_K_Å": {"Ba": 0.042, "U": 0.029, "P": 0.042, "O": 0.064, "F": 0.065}, "rms_displacement_by_axis_at_298_K_Å": {"Ba": {"a": 0.131, "b": 0.108, "c": 0.112}, "U": {"a": 0.069, "b": 0.073, "c": 0.091}, "P": {"a": 0.075, "b": 0.08, "c": 0.095}, "O": {"a": 0.12, "b": 0.113, "c": 0.124}, "F": {"a": 0.112, "b": 0.094, "c": 0.132}}}, "structure": {"cell": {"a": 6.679, "b": 8.315, "c": 10.913, "beta": 92.6}, "sites": [["Ba", "4e", 0.1678, 0.2299, 0.4917], ["U", "4e", 0.393, 0.6153, 0.2634], ["P", "4e", 0.0908, 0.5378, 0.7338], ["O", "4e", 0.0464, 0.5371, 0.8686], ["O", "4e", 0.0942, 0.5139, 0.3484], ["O", "4e", 0.1483, 0.7075, 0.6893], ["O", "4e", 0.2607, 0.0829, 0.208], ["O", "4e", 0.3867, 0.5264, 0.1139], ["O", "4e", 0.4225, 0.706, 0.4116], ["F", "4e", 0.4424, 0.1586, 0.8225]], "relaxed_in": "r²SCAN", "starting_structure": "a measured one from the Crystallography Open Database"}, "ground_state": {"method": "r²SCAN", "program": "dft", "energy_above_hull_meV_per_atom": 0, "magnetic_order": "none"}, "notes_on_the_results": {"notes": ["The optical frequencies at Γ are without the shift of the longitudinal modes, which takes none above the highest.", "The zone's boundary is listed only where a wave doubles the cell. The softest mode there has 59% of its kinetic energy on Ba, 20% on O and 16% on U.", "The remaining notes are on the crystal's structure and ground state.", "The ground state's band edges weren't searched for again with spin–orbit coupling, so its gap with that may be too wide."]}, "run_times": {"this_property": ["r²SCAN single point, 271 runs: from 18 s (40 atoms, 32 k-points) to 2.0 min (80 atoms, 16 k-points) on 16 vCPUs, summing to 4.7 h.", "r²SCAN DFPT permittivity and Born charges with their ground state (40 atoms, 24 k-points, 96-point k-mesh for the field's response in a reduced basis): 15 min on 16 vCPUs (Intel Xeon).", "phonopy, phonon spectrum and thermal properties from given force constants (40 atoms): 14 s on 4 vCPUs (AMD EPYC).", "phonopy, phonon density of states from given force constants (40 atoms): 5 s on 4 vCPUs (AMD EPYC).", "phonopy, phonon dispersion from given force constants (40 atoms): 2 s on 4 vCPUs (AMD EPYC).", "Together these used 79 vCPU-hours."]}}